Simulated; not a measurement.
{"formula": "NaUBr4", "space_group": "C2/m", "property": "effective masses", "method": {"name": "r²SCAN+rVV10 without spin–orbit coupling or phonons, as the bare bands' conductivity masses, averaged over each edge's carriers at 300 K", "program": "The DFT code and BoltzTraP2 26.3.1", "known_error": "We have no test on magnets or on bands as narrow as its holes', whose masses depend strongly on the functional, and whose real carriers often hop as small polarons."}, "notes": ["The layers lie in the bc plane.", "A carrier's mass is the harmonic mean over directions.", "The distance to the next band is the least at one k-point, among the states within 0.1 eV of the edge.", "A density-of-states mass is that of one band with both spins which would hold as many carriers.", "The moments are held in their order, which a real crystal may have lost at 300 K. Another order, even of nearly the same energy, can halve or double a heavy mass.", "Values are capped at 50 mₑ. A heavier mass is only rough, and the interpolation's noise can make it far too light.", "In reality an actinide's 5f bands are much changed by spin–orbit coupling and by correlation, which are left out, so the figures for any edge that is made of them are only a rough guide.", "Coordinates of k are in the reciprocal axes of the conventional cell.", "The remaining notes are on the crystal's structure and ground state.", "A partly filled 5f shell has several states in r²SCAN, and a calculation can end in one that is up to 0.1 eV per atom above the lowest, with another gap and another ranking of the magnetic orders.", "The ground state's moments on uranium are the spins alone, without the orbital moments that spin–orbit coupling brings. The real moments on uranium, and their order, may be quite different, or they may vanish.", "r²SCAN puts the filled 5f levels of uranium too high and the empty ones too low, so the real gap may be much wider than r²SCAN's, as it was by 1.5 to 2 eV in our tests of three dioxides.", "With spin–orbit coupling a gap in r²SCAN+rVV10 is usually too narrow, so it needn't be nearer the real one than the gap without.", "r²SCAN+rVV10 can choose the wrong magnetic order, or give one to a crystal that really has none."], "caution": "Some of these results are doubtful; see the notes after them.", "values": {"electron_mass_mₑ": 1.2, "electron_masses_by_direction_mₑ": {"along b": 0.68, "at 3° from a": 1.1, "at 3° from the normal to the ab plane": 18}, "electron_mass_within_layers_mₑ": 1.3, "electron_density_of_states_mass_mₑ": 1.1, "effective_density_of_conduction_states_at_300_K_per_cm3": 3e+19, "conduction_bottom_at": "zone-boundary point k = (1, 0, 0)", "distance_to_the_next_conduction_band_of_its_spin_eV": 0.58, "distance_to_the_conduction_bottom_of_the_other_spin_eV": 0.66, "hole_mass_mₑ": 7.9, "hole_masses_by_direction_mₑ": {"along b": 2.7, "at 19° from [101]": "over 50", "at 11° from [10−1]": "over 50"}, "hole_mass_within_layers_mₑ": 5.3, "hole_density_of_states_mass_mₑ": 9.2, "effective_density_of_valence_states_at_300_K_per_cm3": 7e+20, "valence_top_at": "zone-boundary point k = (1, 0, −0.5)", "distance_to_the_next_valence_band_of_its_spin_eV": 0.0, "distance_to_the_valence_top_of_the_other_spin_eV": 2.81}, "structure": {"cell": {"a": 12.681, "b": 4.346, "c": 7.401, "beta": 100.96}, "sites": [["Na", "2a", 0, 0, 0], ["U", "2d", 0, 0.5, 0.5], ["Br", "4i", 0.13, 0, 0.3842], ["Br", "4i", 0.3775, 0, 0.1332]], "relaxed_in": "r²SCAN+rVV10", "starting_structure": "a calculated one from the Alexandria database"}, "ground_state": {"method": "r²SCAN+rVV10", "program": "dft", "energy_above_hull_meV_per_atom": 75, "magnetic_order": "ferromagnetic", "kind_of_order_is_decided_in_this_method": false}, "notes_on_the_results": {"notes": ["Holes, whose edge lies at the zone-boundary point k = (1, 0, −0.5): 2.69 mₑ along b, 170 at 19° from [101] and 250 at 11° from [10−1], with a harmonic mean of 7.86. Within the layers the mass runs from 2.69 mₑ along b to 210 along c, with a harmonic mean of 5.31, or 5.10 with the heavier counted as 50. Their density-of-states mass, that of one band with both spins which would hold as many carriers as all their valleys do, is 9.17 mₑ. At the edge's own wavevector, the next band of its spin lies 0.11 eV lower. Among the states within 0.1 eV of the edge, that vertical distance falls to zero. The other spin's edge lies about 2.81 eV lower.", "The gap of these bands, 0.87 eV, is well under HSE06's, 2.01, so their edges may be other states than the real ones, or have other shapes.", "The remaining notes are on the crystal's structure and ground state.", "The magnetic order is undecided, since the lowest states are too close to rank with confidence.", "The gap depends on the order: in r²SCAN+rVV10 and on the same k-points, another state, with opposed spins and no net moment, has a gap that is 0.15 eV wider."]}, "run_times": {"this_property": ["r²SCAN+rVV10 single point with band energies, 6 runs (6 atoms, 240 k-points, spin-polarised): from 2.1 min (bands at 82 k-points) to 4.0 min (bands at 320 k-points) on 16 vCPUs (Intel Xeon), summing to 19 min.", "BoltzTraP2, band interpolation and Boltzmann transport (6 atoms, 4 bands, 529 irreducible k-points): 9 s on 4 vCPUs (AMD EPYC).", "Together these used 5.0 vCPU-hours."]}}